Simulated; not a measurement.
{"formula": "Al5As3S3", "space_group": "Pmm2", "property": "point defect", "of": {"defect": "O on As's site", "site": ["As", "1c", 0.5, 0, 0.2621]}, "method": {"name": "HSE06 supercell at one k-point, with the atoms held where r²SCAN left them after a search in PBEsol, and corrected for its size", "program": "VASP 6.6.1, with our DFT code for the band gap and the permittivities, and pydefect 0.10.1 for the correction"}, "notes": ["Only the nearest neighbours are listed, so longer bonds may be left out.", "The remaining notes are on the crystal's structure and ground state.", "The gap in r²SCAN is typically 20 to 30% too narrow, by our tests."], "structure": {"cell": {"a": 3.878, "b": 11.617, "c": 5.583}, "sites": [["Al", "1a", 0, 0, 0], ["Al", "2g", 0, 0.3462, 0.0311], ["Al", "2h", 0.5, 0.1755, 0.5045], ["As", "1c", 0.5, 0, 0.2621], ["As", "2g", 0, 0.178, 0.7641], ["S", "1b", 0, 0.5, 0.8066], ["S", "2h", 0.5, 0.3367, 0.2687]], "relaxed_in": "r²SCAN", "starting_structure": "a calculated one, made by putting other elements into a structure from the Materials Project or the Crystallography Open Database and relaxing it with the learned potential PET-OMat"}, "values": {"host_band_gap_eV": 2.31, "stable_charges": [1, -1], "further_charges_may_be_stable": true, "transition_levels": [{"charges": "+1/-1", "above_valence_band_eV": 1.42, "below_conduction_band_eV": 0.89}]}, "ground_state": {"method": "r²SCAN", "program": "our DFT code", "energy_above_hull_meV_per_atom": 25, "magnetic_order": "none"}, "notes_on_the_results": {"notes": ["Charges from +1 to −1 were calculated, in a supercell of 55 atoms whose images lie 9.6 Å apart. There, at one mean-value k-point, away from Γ, VASP relaxed 14 defect structures with PBEsol, and then, with r²SCAN, the best at each charge that the defect held. A relaxation stops, often at its first step in the second functional, once it is predicted to gain under 4 meV more in the first or 8 meV in the second, and that gain is counted. One that runs out of steps may have up to 50 meV left. The size correction (after Kumagai and Oba) uses a static permittivity of 8.0 to 9.6 by axis. Of two sites it is on the one that is lowest at a charge of +1, by 0.20 eV in PBEsol. Its other charges were started only there, and on another site its levels may differ.", "VASP then ran HSE06 on three of the defect's structures and on the perfect cell, with the atoms held. Those are the states that were stable in r²SCAN or might become so, and the hybrid hasn't tested any other charge. The valence-band top is the perfect cell's highest level, moved by r²SCAN's step from its k-point to the true top, and the gap of 2.3 eV is HSE06's by our DFT code.", "As the Fermi level rises through the gap, the defect's charge goes from +1 to −1. (+1/−1) lies 1.42 eV above the valence-band top and 0.89 eV below the conduction-band bottom. It takes more than one electron at once, but there the charge 0 lies 0.06 eV higher, so near that a negative U isn't shown.", "Counting from the valence-band top, the study from r²SCAN's energies, in the same gap, has (+1/−1) at 1.40 eV.", "At a charge of +1, it has 3 Al at 1.90 Å, where As had 4 Al at 2.44 Å (of which 1 Al is now 3.88 Å away), and lies 0.6 Å off the site, and one Al atom has moved 0.8 Å away from the defect's site. At a charge of −1, it has 3 Al at 1.83 to 1.95 Å, where As had 4 Al at 2.44 Å (of which 1 Al is now 3.15 Å away), and lies 0.9 Å off the site, and one Al atom has moved 0.9 Å towards the defect's site."], "on_the_method": {"known_error": "Twenty donors' levels were 0.13 eV from measured ones on average, but the eight deeper than 0.1 eV were 0.3 off and the worst 1.2."}}, "run_times": {"this_property": ["Our DFT code, r²SCAN single point (11 atoms, 32 k-points): 7 s on 4 vCPUs (AMD EPYC).", "Our DFT code, HSE06 single point with band energies (11 atoms, 32 k-points, bands at 4 k-points): 83 s on 16 vCPUs (AMD EPYC).", "Our DFT code, r²SCAN single point with band energies (11 atoms, 72 k-points, bands at 4 k-points): 14 s on 4 vCPUs (AMD EPYC).", "Our DFT code, r²SCAN DFPT Γ-point phonons, permittivity and Born charges with their ground state (11 atoms, 64 k-points, further k-points of its own for the field's response): 47 s on 16 vCPUs (AMD EPYC).", "pydefect, finite-size charge corrections, 14 runs: 2 to 4 s each on 4 vCPUs, summing to 40 s.", "Its runs, timed or not, include those on the perfect crystal, and the semilocal search for the defect's structures."]}}